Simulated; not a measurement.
{"formula": "Na2LiBi", "space_group": "P6_3/mmc", "property": "spin–orbit splittings at the band edges", "method": {"name": "r²SCAN with spin–orbit coupling", "program": "dft", "known_error": "In our tests on 11 semiconductors with no atom heavier than tellurium, r²SCAN's split-off energies were typically 5% under the measured ones (in Carrier and Wei, arXiv:cond-mat/0403409), while its gaps are usually too narrow, and its spin splittings have had only one test against measurement (Sakano et al., arXiv:1205.3005)."}, "notes": ["The bands, and so the gap, were made self-consistent with spin–orbit coupling, with no atom moved.", "The crystal has an inversion, which with time reversal keeps every level twofold, so no band's spins are split.", "The ground state's gap with the coupling is from another run, whose band edges were sought in another way.", "The remaining notes are on the crystal's structure and ground state.", "Without spin–orbit coupling, the gap in r²SCAN+rVV10 of a compound of Pb, Bi or Po can be far wider than the real one, as it is in PbTe and Bi₂Te₃.", "With spin–orbit coupling a gap in r²SCAN+rVV10 is usually too narrow, so it needn't be nearer the real one than the gap without."], "caution": "Some of these results are doubtful; see the notes after them.", "values": {"r²SCAN_gap_without_the_coupling_eV": 0.56, "r²SCAN_gap_with_the_coupling_eV": 0.06, "valence_top_at": "Γ", "conduction_bottom_at": "Γ", "valence_spin_splitting_meV": 0, "valence_spin_splitting_coefficient_α_eV_Å": 0, "conduction_spin_splitting_meV": 0, "conduction_spin_splitting_coefficient_α_eV_Å": 0}, "structure": {"cell": {"a": 5.052, "c": 9.711}, "sites": [["Na", "4f", "1/3", "2/3", 0.586], ["Li", "2b", 0, 0, 0.25], ["Bi", "2c", "1/3", "2/3", 0.25]], "relaxed_in": "r²SCAN+rVV10", "starting_structure": "a calculated one, made by putting other elements into a structure from the Materials Project or the Crystallography Open Database and relaxing it with the learned potential PET-OMat"}, "ground_state": {"method": "r²SCAN+rVV10", "program": "dft", "energy_above_hull_meV_per_atom": 1, "magnetic_order": "none"}, "notes_on_the_results": {"notes": ["In so narrow a gap the coupling may have inverted the bands, which this calculation doesn't check.", "Without the coupling, neither edge is a threefold level that lies clear of the other bands, so no split-off energy is given."]}, "run_times": {"this_property": ["r²SCAN single point, 2 runs (8 atoms): 6 s (75 k-points) and 9 s (256 k-points) on 4 vCPUs (Intel Xeon).", "r²SCAN single point with band energies, 2 runs (8 atoms, 144 k-points): 11 s (bands at 3 k-points) and 18 s (bands at 84 k-points) on 4 vCPUs (Intel Xeon).", "r²SCAN+SOC single point with band energies (8 atoms, 81 k-points, with a search for the band edges over many further k-points): 6 s on 16 vCPUs (Intel Xeon).", "Together these used 4.5 vCPU-minutes."]}}